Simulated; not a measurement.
{"formula": "CdZnAsI", "space_group": "R3m", "property": "electric field gradients and quadrupole couplings", "method": {"name": "r²SCAN+rVV10", "program": "dft", "known_error": "In our tests on 74 crystals, 83 quadrupole couplings of various elements lay typically 10% from the measured ones, and within 25% four times in five, though small ones can be far off."}, "notes": ["The gradients are for atoms at rest. Vzz is the tensor's principal value of largest size. A coupling is the size of eQVzz/h, for the isotope's tabulated quadrupole moment Q (Stone, IAEA, INDC(NDS)-0833, 2021).", "Spin–orbit coupling is left out, which can move the gradients at and beside I. In our tests it moved some heavy elements' by next to nothing, and Bi's in Bi₂Se₃ by over half."], "caution": "The crystal's structure or ground state is in some doubt; see the notes after the results.", "values": {"sites": {"Cd": {"Vzz_1e21_V_per_m2": -14.6, "asymmetry": 0.0}, "Zn": {"Vzz_1e21_V_per_m2": 14.9, "asymmetry": 0.0, "isotope": "67Zn", "quadrupole_coupling_size_MHz": 44.1, "highest_NQR_line_MHz": 13.2}, "As": {"Vzz_1e21_V_per_m2": 13.5, "asymmetry": 0.0, "isotope": "75As", "quadrupole_coupling_size_MHz": 102, "highest_NQR_line_MHz": 50.8}, "I": {"Vzz_1e21_V_per_m2": -0.39, "asymmetry": 0.02, "Vzz_axis": "along c", "isotope": "127I", "quadrupole_coupling_size_MHz": 6.44, "highest_NQR_line_MHz": 1.93}}}, "structure": {"cell": {"a": 4.199, "c": 22.648}, "sites": [["Cd", "3a", 0, 0, 0], ["Zn", "3a", 0, 0, 0.2205], ["As", "3a", 0, 0, 0.8878], ["I", "3a", 0, 0, 0.4074]], "relaxed_in": "r²SCAN+rVV10", "starting_structure": "a calculated one from the Alexandria database"}, "ground_state": {"method": "r²SCAN+rVV10", "program": "dft", "energy_above_hull_meV_per_atom": 49, "magnetic_order": "none"}, "notes_on_the_results": {"notes": ["By Löwdin's projections, I's p orbital along the axis of Vzz holds 1.85 electrons, and the two across it 1.85 each on average. These counts move charge from anions to cations, so they compare only between sites with like neighbours, and to about 0.03 electron. In our tests an imbalance of under 0.2 electron followed the gradient poorly.", "The remaining notes are on the crystal's structure and ground state.", "The crystal's relaxation moved far from the starting structure.", "The crystal's relaxation began in space group Cm with 4 atoms in the primitive cell, and ended within 0.03 Å of the higher symmetry of space group R3m.", "At its size, the gap in r²SCAN+rVV10 is typically 20 to 40% too narrow, by our tests, and can be under half the real one."]}, "run_times": {"this_property": ["r²SCAN+rVV10 single point with electric field gradients (4 atoms, 324 k-points): 21 s on 4 vCPUs (Intel Xeon).", "r²SCAN+rVV10 single point (4 atoms, 324 k-points): 31 s on 4 vCPUs (Intel Xeon).", "Together these used 3.5 vCPU-minutes."]}}